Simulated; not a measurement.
{"formula": "Ba4B2ON4", "space_group": "Cmce", "property": "point defect", "of": {"defect": "N vacancy"}, "method": {"name": "r²SCAN supercell at one k-point, searched from several starting structures in PBEsol, corrected for its size, and set against HSE06's band edges", "program": "VASP 6.6.1, with our DFT code for the band edges and the permittivity, and pydefect 0.10.1 for the correction", "known_error": "Seven anion vacancies' levels were 0.6 eV from measured ones on average; formation energies were 0.5 eV off for Schottky and Frenkel pairs, nearly all in halides, and a like calculation of neutral oxygen vacancies was 0.8 eV off."}, "notes": ["Charges from +3 to −3 were calculated, in a supercell of 66 atoms whose images lie 10.3 Å apart. There, at one mean-value k-point, away from Γ, VASP relaxed twelve defect structures with PBEsol, and then, with r²SCAN, the best at each charge that the defect held. A relaxation stops, often at its first step in the second functional, once it is predicted to gain under 4 meV more in the first or 8 meV in the second, and that gain is counted. One that runs out of steps may have up to 50 meV left. The size correction (after Kumagai and Oba) uses a static permittivity of 16.3 to 18.0 by axis.", "The remaining notes are on the crystal's structure and ground state.", "The gap in r²SCAN is typically 20 to 30% too narrow, by our tests."], "caution": "Some of these results are doubtful; see the notes after them.", "values": {"host_band_gap_eV": 4.0, "stable_charges": [1, 0, -1, -2], "further_charges_may_be_stable": true, "transition_levels": [{"charges": "+1/0", "above_valence_band_eV": 3.17, "below_conduction_band_eV": 0.84}, {"charges": "0/-1", "above_valence_band_eV": 3.44, "below_conduction_band_eV": 0.56}, {"charges": "-1/-2", "above_valence_band_eV": 3.71, "below_conduction_band_eV": 0.29}], "formation_energy_with_fermi_level_at_valence_band_top_eV": {"+1": -1.68, "0": 1.48, "-1": 4.92, "-2": 8.63, "-3": 12.79}, "formation_energy_with_fermi_level_in_mid_gap_eV": 0.32, "growth_for_these_energies": {"favours_the_defect": "most", "chemical_potentials_from_elements_at_0_K_eV": {"N": -2.43}, "in_equilibrium_with": ["solid Ba₃B₂N₄ from the Materials Project", "solid BaB₆ from the Materials Project", "solid Ba₂O from our own calculations"]}, "opposite_growth": {"chemical_potentials_from_elements_at_0_K_eV": {"N": -1.03}, "in_equilibrium_with": ["N₂ gas at 1000 K and 1 bar"], "adds_to_formation_energy_eV": 1.4}, "unpaired_electrons": {"+1": 0, "0": 1, "-1": 2, "-2": 1}, "capture_of_a_carrier": {"charge_before": 0, "captures": "hole", "zero_phonon_line_eV": 3.17, "relaxation_energy_eV": 0.85, "mean_phonon_energy_meV": 56, "huang_rhys_factor": null, "classical_barrier_to_nonradiative_capture_eV": 1.57, "emission_peak_if_radiative_eV": 2.31, "emission_width_at_300_K_eV": 0.58}}, "structure": {"cell": {"a": 15.813, "b": 7.295, "c": 7.323}, "sites": [["Ba", "8d", 0.1741, 0, 0], ["Ba", "8f", 0, 0.1936, 0.3065], ["B", "8d", 0.3623, 0, 0], ["O", "4a", 0, 0, 0], ["N", "16g", 0.1342, 0.13, 0.6289]], "relaxed_in": "r²SCAN", "starting_structure": "a measured one from the Crystallography Open Database"}, "ground_state": {"method": "r²SCAN", "program": "our DFT code", "energy_above_hull_meV_per_atom": 0, "magnetic_order": "none"}, "notes_on_the_results": {"notes": ["Aligned by the mean electrostatic potential, HSE06's valence-band top lies 0.53 eV below r²SCAN's, and its conduction-band bottom 0.27 eV above r²SCAN's, whose gap is 3.20 eV with the supercell's settings. Unless it is said below, a deep level stays put while those edges move, so its depth changes by that edge's shift.", "At a charge of +1, its nearest B (at first 1.34 Å away) moves about 0.3 Å inwards. At a charge of 0, with one unpaired electron and 78% of the atoms' spin on one N, six Ba and one B, its nearest B (at first 1.34 Å away) moves about 0.15 Å outwards. At a charge of −1, with two unpaired electrons and 72% of the atoms' spin on six Ba, one B and one N, its nearest B (at first 1.34 Å away) moves about 0.05 Å inwards. At a charge of −2, with one unpaired electron and 61% of the atoms' spin on six Ba, its nearest B (at first 1.34 Å away) moves about 0.1 Å outwards.", "At a charge of 0 the defect can capture a hole from the valence-band top, which frees 3.17 eV. The atoms then move, by 5.4 amu^½ Å in mass-weighted distance, and give 0.85 eV to phonons, so the emission peaks at 2.31 eV. Of that relaxation, 0.32 eV is the correction for the cell's size, mostly for the ions' polarisation beyond it. The motion and its forces are only those within the cell. By the forces that set off that motion, the phonons' mean energy is 56 meV, and so the Huang–Rhys factor is 15. That makes the band 0.51 eV wide at half its height in the cold, and 0.58 eV at 300 K. The two states' parabolas cross 1.6 eV up, which is the classical barrier to capture without light. Any error in HSE06's gap passes into these energies. Stiff modes rule the phonons' mean energy, and far softer ones the atoms' motion, so that Huang–Rhys factor can't be trusted. The hole is taken from its band's edge, though by this method it first traps itself in this crystal, by 0.25 eV, which would lower the zero-phonon line by as much. In our tests in GaN, this method's emission peaks were 0.15 to 0.9 eV too low.", "That near the conduction-band bottom, and at so high a charge, (−1/−2) may not lie in the gap at all, given the error of the correction for the cell's size.", "With the Fermi level at the valence-band top, O on N's site and a distant vacancy of O together cost 4.0 eV less, so there this vacancy may turn into such a pair.", "N₂ and O₂ are taken as no richer than at 1000 K and 1 bar, and all else is at 0 K. With the Fermi level less than 1.68 eV above the valence-band top its energy is below zero, so it would form until it had pushed the Fermi level back.", "By this method, the last electron at a charge of −2 is bound hardly more deeply, if at all, than one that traps itself in the perfect crystal, which gains at least 0.18 eV with its self-interaction avoided. So it may belong or pass to the host, and that charge may not be stable. Each charge's spin was chosen at a k-point that splits degenerate levels, and in PBEsol unless another came close there, so a higher one may be the true one. HSE06 often makes so wide a gap too narrow, by a few tenths of an eV or, in the widest, by over 2 eV, so levels may lie further from one edge or both than is given, and one just inside the true gap may be missed. The edges' error also passes into the formation energies of charged states, and of those with a shallow or localised carrier."]}, "run_times": {"this_property": ["Our DFT code, r²SCAN single point (22 atoms, 36 k-points): 8 s on 4 vCPUs (AMD EPYC).", "Our DFT code, HSE06 single point with band energies, 2 runs (22 atoms, 3×3×3 k-mesh): 55 s (bands at 1 k-point) and 2.9 min (bands at 2 k-points) on 16 vCPUs.", "Our DFT code, r²SCAN single point with band energies (22 atoms, 48 k-points, bands at 4 k-points): 15 s on 4 vCPUs (AMD EPYC).", "Our DFT code, r²SCAN DFPT Γ-point phonons, permittivity and Born charges with their ground state (22 atoms, 36 k-points, further k-points of its own for the field's response): 55 s on 16 vCPUs (AMD EPYC).", "pydefect, finite-size charge corrections, 15 runs: 1 to 3 s each on 4 vCPUs, summing to 31 s.", "Its runs, timed or not, include those on the perfect crystal, and any on an element, but not those behind its hull of competing phases."]}}